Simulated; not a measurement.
{"series": "Ions by the loss of OH from SiF₃₋ₙ(OH)ₙ, in the gas", "what_changes": "the number of F ligands that OH replaces, n", "about": "These values are gathered from the members' own records, and the series may have further members that aren't given here. A pair of members is compared in the methods that have both. The methods disagree on it if two put it in opposite orders, each by more than any stated margin, and it's otherwise too close to tell if one is within that margin. Signs are counted likewise. A percentage is null where the mean size is within the margin. Agreement between methods doesn't show that they're right.", "quantities": [{"quantity": "the threshold at 0 K of dissociative attachment, with the electron on what is lost, in eV", "methods_and_checks": ["A threshold is the least energy that an electron has to bring for the parts at rest, with no barrier or resonance calculated, and a negative one means that the step gives out energy. Single points in PySCF, in a triple-zeta basis with diffuse functions (quadruple zeta for CCSD(T)), on ωB97X-D3(BJ) structures, with a shared spin–orbit shift and, unless the value is vertical, zero-point energy. A member may never have been made. Each ion has the lowest form that any start reached. Other isomers weren't searched for, and may lie lower. Thresholds of attachment aren't checked against measurements."], "members": [{"member": "e⁻ + SiF2(OH) → SiF2 + OH⁻", "ωB97M-V": 1.49, "PBE0-D3(BJ)": 1.87, "r²SCAN-D4": 2.02, "B2GP-PLYP-D3(BJ)": 1.69, "CCSD(T)": 1.62}, {"member": "e⁻ + SiF(OH)2 → SiF(OH) + OH⁻", "ωB97M-V": 1.48, "PBE0-D3(BJ)": 1.85, "r²SCAN-D4": 1.99, "B2GP-PLYP-D3(BJ)": 1.67, "CCSD(T)": 1.61}, {"member": "e⁻ + Si(OH)3 → Si(OH)2 + OH⁻", "ωB97M-V": 1.51, "PBE0-D3(BJ)": 1.86, "r²SCAN-D4": 1.98, "B2GP-PLYP-D3(BJ)": 1.68, "CCSD(T)": 1.61}], "agreement": {"margin": 0.05, "all methods": {"on_each_member's_sign": {"agree": 3, "disagree": 0}, "on_each_pair's_order": {"agree": 0, "disagree": 0, "too_close_to_tell": 3}}, "PBE0-D3(BJ) against ωB97M-V": {"on_each_member's_sign": {"agree": 3, "disagree": 0}, "on_each_pair's_order": {"agree": 0, "disagree": 0, "too_close_to_tell": 3}, "mean_difference": 0.367, "mean_absolute_difference_as_percent_of_the_mean_size": 24.6, "mean_absolute_difference_in_changes_between_members_as_percent_of_their_mean_size": null}, "r²SCAN-D4 against ωB97M-V": {"on_each_member's_sign": {"agree": 3, "disagree": 0}, "on_each_pair's_order": {"agree": 0, "disagree": 0, "too_close_to_tell": 3}, "mean_difference": 0.503, "mean_absolute_difference_as_percent_of_the_mean_size": 33.7, "mean_absolute_difference_in_changes_between_members_as_percent_of_their_mean_size": null}, "B2GP-PLYP-D3(BJ) against ωB97M-V": {"on_each_member's_sign": {"agree": 3, "disagree": 0}, "on_each_pair's_order": {"agree": 0, "disagree": 0, "too_close_to_tell": 3}, "mean_difference": 0.187, "mean_absolute_difference_as_percent_of_the_mean_size": 12.5, "mean_absolute_difference_in_changes_between_members_as_percent_of_their_mean_size": null}, "CCSD(T) against ωB97M-V": {"on_each_member's_sign": {"agree": 3, "disagree": 0}, "on_each_pair's_order": {"agree": 0, "disagree": 0, "too_close_to_tell": 3}, "mean_difference": 0.12, "mean_absolute_difference_as_percent_of_the_mean_size": 8.0, "mean_absolute_difference_in_changes_between_members_as_percent_of_their_mean_size": null}}}, {"quantity": "the threshold at 0 K of dissociative ionisation, in eV", "methods_and_checks": ["A threshold is the least energy that an electron has to bring for the parts at rest, with no barrier or resonance calculated, and a negative one means that the step gives out energy. Single points in PySCF, in a triple-zeta basis with diffuse functions (quadruple zeta for CCSD(T)), on ωB97X-D3(BJ) structures, with a shared spin–orbit shift and, unless the value is vertical, zero-point energy. A member may never have been made. Each ion has the lowest form that any start reached. Other isomers weren't searched for, and may lie lower. The check that follows covers only the members that are marked as within it. On 16 measured thresholds of dissociative ionisation (of halomethanes, three hydrides and three carbonyls), ωB97M-V is off by a mean of 0.25 eV (2.1%), which passes the limit of 3% that was set beforehand, as do its trends."], "members": [{"member": "e⁻ + SiF2(OH) → SiF2⁺ + OH + 2 e⁻", "ωB97M-V": 13.98, "PBE0-D3(BJ)": 14.06, "r²SCAN-D4": 14.08, "B2GP-PLYP-D3(BJ)": 14.07, "CCSD(T)": 14.17}, {"member": "e⁻ + SiF(OH)2 → SiF(OH)⁺ + OH + 2 e⁻", "ωB97M-V": 13.1, "PBE0-D3(BJ)": 13.17, "r²SCAN-D4": 13.18, "B2GP-PLYP-D3(BJ)": 13.18, "CCSD(T)": 13.29}, {"member": "e⁻ + Si(OH)3 → Si(OH)2⁺ + OH + 2 e⁻", "ωB97M-V": 12.34, "PBE0-D3(BJ)": 12.38, "r²SCAN-D4": 12.39, "B2GP-PLYP-D3(BJ)": 12.4, "CCSD(T)": 12.53}], "agreement": {"margin": 0.05, "all methods": {"on_each_member's_sign": {"agree": 3, "disagree": 0}, "on_each_pair's_order": {"agree": 3, "disagree": 0}}, "PBE0-D3(BJ) against ωB97M-V": {"on_each_member's_sign": {"agree": 3, "disagree": 0}, "on_each_pair's_order": {"agree": 3, "disagree": 0}, "mean_difference": 0.0633, "mean_absolute_difference_as_percent_of_the_mean_size": 0.5, "mean_absolute_difference_in_changes_between_members_as_percent_of_their_mean_size": 2.4}, "r²SCAN-D4 against ωB97M-V": {"on_each_member's_sign": {"agree": 3, "disagree": 0}, "on_each_pair's_order": {"agree": 3, "disagree": 0}, "mean_difference": 0.0767, "mean_absolute_difference_as_percent_of_the_mean_size": 0.6, "mean_absolute_difference_in_changes_between_members_as_percent_of_their_mean_size": 3.0}, "B2GP-PLYP-D3(BJ) against ωB97M-V": {"on_each_member's_sign": {"agree": 3, "disagree": 0}, "on_each_pair's_order": {"agree": 3, "disagree": 0}, "mean_difference": 0.0767, "mean_absolute_difference_as_percent_of_the_mean_size": 0.6, "mean_absolute_difference_in_changes_between_members_as_percent_of_their_mean_size": 1.8}, "CCSD(T) against ωB97M-V": {"on_each_member's_sign": {"agree": 3, "disagree": 0}, "on_each_pair's_order": {"agree": 3, "disagree": 0}, "mean_difference": 0.19, "mean_absolute_difference_as_percent_of_the_mean_size": 1.4, "mean_absolute_difference_in_changes_between_members_as_percent_of_their_mean_size": 0.0}}}, {"quantity": "the threshold at 0 K of dissociative attachment, with the electron on what remains, in eV", "methods_and_checks": ["A threshold is the least energy that an electron has to bring for the parts at rest, with no barrier or resonance calculated, and a negative one means that the step gives out energy. Single points in PySCF, in a triple-zeta basis with diffuse functions (quadruple zeta for CCSD(T)), on ωB97X-D3(BJ) structures, with a shared spin–orbit shift and, unless the value is vertical, zero-point energy. A member may never have been made. Each ion has the lowest form that any start reached. Other isomers weren't searched for, and may lie lower. Thresholds of attachment aren't checked against measurements."], "members": [{"member": "e⁻ + SiF2(OH) → SiF2⁻ + OH", "ωB97M-V": 2.99, "PBE0-D3(BJ)": 3.0, "r²SCAN-D4": 3.14, "B2GP-PLYP-D3(BJ)": 3.16, "CCSD(T)": 3.15}, {"member": "e⁻ + SiF(OH)2 → SiF(OH)⁻ + OH", "ωB97M-V": 3.34, "PBE0-D3(BJ)": 3.35, "r²SCAN-D4": 3.47, "B2GP-PLYP-D3(BJ)": 3.5, "CCSD(T)": 3.47}], "agreement": {"margin": 0.05, "all methods": {"on_each_member's_sign": {"agree": 2, "disagree": 0}, "on_each_pair's_order": {"agree": 1, "disagree": 0}}, "PBE0-D3(BJ) against ωB97M-V": {"on_each_member's_sign": {"agree": 2, "disagree": 0}, "on_each_pair's_order": {"agree": 1, "disagree": 0}, "mean_difference": 0.01, "mean_absolute_difference_as_percent_of_the_mean_size": 0.3, "mean_absolute_difference_in_changes_between_members_as_percent_of_their_mean_size": 0.0}, "r²SCAN-D4 against ωB97M-V": {"on_each_member's_sign": {"agree": 2, "disagree": 0}, "on_each_pair's_order": {"agree": 1, "disagree": 0}, "mean_difference": 0.14, "mean_absolute_difference_as_percent_of_the_mean_size": 4.4, "mean_absolute_difference_in_changes_between_members_as_percent_of_their_mean_size": 5.7}, "B2GP-PLYP-D3(BJ) against ωB97M-V": {"on_each_member's_sign": {"agree": 2, "disagree": 0}, "on_each_pair's_order": {"agree": 1, "disagree": 0}, "mean_difference": 0.165, "mean_absolute_difference_as_percent_of_the_mean_size": 5.2, "mean_absolute_difference_in_changes_between_members_as_percent_of_their_mean_size": 2.9}, "CCSD(T) against ωB97M-V": {"on_each_member's_sign": {"agree": 2, "disagree": 0}, "on_each_pair's_order": {"agree": 1, "disagree": 0}, "mean_difference": 0.145, "mean_absolute_difference_as_percent_of_the_mean_size": 4.6, "mean_absolute_difference_in_changes_between_members_as_percent_of_their_mean_size": 8.6}}}]}